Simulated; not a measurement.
{"material": "amorphous Hf₀.₈Si₀.₂O₁.₄₅N₀.₃₆ on 4H-SiC", "family": "amorphous insulators on GaN and silicon carbide", "design": {"channel": "4H-SiC", "host": "Hf", "guest": "Si", "share": 0.2, "nitrogen": 0.2}, "what": "one periodic stack of amorphous Hf₀.₈Si₀.₂O₁.₄₅N₀.₃₆ and 4H-SiC(0001), with two interfaces", "formula": "Hf28C120H24N14O61Si127", "method": "Quenched from the melt with the learned potential PET-MAD, and partly relaxed in r²SCAN with the channel's inner planes held. The barriers use this stack's line-up, HSE06 edges for the channel, and dielectric-dependent PBE0 edges for the vibrating glass. The channel is two mirrored halves, whose backs are capped with hydrogen and face each other across a gap.", "check_against_measurements": {"summary": "Barriers for holes were compared with 18 photoemission values from three groups, mostly of simple oxides on GaN. A change of insulator within one group's values was 0.63 eV off, against 1.03 eV for predicting no change, but among the metal oxides alone it was hardly better than predicting no change. Barriers for electrons failed the same check (1.6 eV off, no better than no change), and oxynitrides, the interface's own dipole and the other properties are unchecked.", "properties": {"barrier for holes": {"bar": "missed, with an error in a change of 0.63 eV, where 0.5 was allowed and predicting no change gives 1.03", "least_change_taken_as_resolved": "0.65 eV"}}, "failed": {"barrier for electrons": "an error in a change of 1.63 eV, against a bar of 0.50 and 1.60 for predicting no change"}}, "known_limit": "Against 12 measured cases on GaN and SiC, ten of this method's conduction edges were within about 0.8 eV, as often high as low. MgO's was about 3 eV too low, and that of an oxide of Al and Ti 1.5 eV too high. So a change in the barrier for electrons between insulators was no better than predicting none.", "caveats": ["By our own rule, a cell is partly crystallised if its cations' strongest Bragg peak is over half a perfect crystal's. Glassy ones have 0.15 to 0.4 of it, and some lie between.", "The hybrid's gaps of these glasses can miss those of real films by about 2 eV either way. Silica's is 9.9 eV against a measured 8.9 (Afanas'ev and Stesmans, 2000), and MgO's barriers on GaN are 2.3 eV for holes and 0.1 for electrons, against a measured 1.2 and 2.8 (Supardan and colleagues, 2019)."], "against_photoemission": "This very pair wasn't compared. In the check's HfO₂ on 4H-SiC, the insulator's conduction edge over the channel's valence edge is 0.23 eV above one group's measured value, and the barrier for holes is 0.57 eV above one group's measured value. Nitrogen moves the valence edge, and this design may miss by another amount.", "quench_ps": 13.8, "partly_crystallised": false, "strongest_bragg_peak_of_the_cations": 0.241, "barriers_ev": {"electrons": 0.618, "holes": 1.535}, "r2scan_gap_at_one_k_point_ev": 2.998, "largest_force_left_ev_angstrom": 0.062, "structure_from_learned_potential": {"lattice_angstrom": [[9.228, 5.328, 0.0], [-9.228, 5.328, 0.0], [0.0, 0.0, 43.536]], "sites_fractional": [["Si", 0.9963, 0.4988, 0.6317], ["Si", 0.1712, 0.8332, 0.6317], ["Si", 0.0046, 0.9996, 0.6309], ["Si", 0.1722, 0.3332, 0.6288], ["Si", 0.3332, 0.6575, 0.6283], ["Si", 0.3374, 0.1675, 0.6286], ["Si", 0.5026, 0.4961, 0.6274], ["Si", 0.6696, 0.8307, 0.6292], ["Si", 0.5026, 0.9969, 0.6285], ["Si", 0.671, 0.3308, 0.6288], ["Si", 0.8336, 0.6608, 0.6301], ["Si", 0.8353, 0.1604, 0.6302], ["C", 0.1673, 0.664, 0.617], ["C", 0.3354, 0.9979, 0.6156], ["C", 0.1685, 0.1657, 0.6147], ["C", 0.3352, 0.4963, 0.6132], ["C", 0.5, 0.8283, 0.6153], ["C", 0.5042, 0.3312, 0.6142], ["C", 0.6697, 0.6652, 0.6152], ["C", 0.8362, 0.9964, 0.6151], ["C", 0.669, 0.1624, 0.6148], ["C", 0.8352, 0.4984, 0.614], ["C", 0.0027, 0.8306, 0.617], ["C", 0.0019, 0.3327, 0.6173], ["Si", 0.166, 0.6662, 0.5724], ["Si", 0.3333, 0.9994, 0.5719], ["Si", 0.1666, 0.1665, 0.5716], ["Si", 0.3333, 0.4992, 0.5707], ["Si", 0.5, 0.8325, 0.5716], ["Si", 0.5008, 0.333, 0.5713], ["Si", 0.6677, 0.6666, 0.5716], ["Si", 0.834, 0.9995, 0.5718], ["Si", 0.6671, 0.166, 0.5716], ["Si", 0.8338, 0.4999, 0.5715], ["Si", 0.0006, 0.8328, 0.5725], ["Si", 0.9999, 0.3334, 0.5725], ["C", 0.1667, 0.5, 0.5573], ["C", 0.3333, 0.8333, 0.5573], ["C", 0.1667, 1.0, 0.5573], ["C", 0.3333, 0.3333, 0.5573], ["C", 0.5, 0.6667, 0.5573], ["C", 0.5, 0.1667, 0.5573], ["C", 0.6667, 0.5, 0.5573], ["C", 0.8333, 0.8333, 0.5573], ["C", 0.6667, 1.0, 0.5573], ["C", 0.8333, 0.3333, 0.5573], ["C", 0.0, 0.6667, 0.5573], ["C", 0.0, 0.1667, 0.5573], ["Si", 0.1667, 0.5, 0.5138], ["Si", 0.3333, 0.8333, 0.5138], ["Si", 0.1667, 1.0, 0.5138], ["Si", 0.3333, 0.3333, 0.5138], ["Si", 0.5, 0.6667, 0.5138], ["Si", 0.5, 0.1667, 0.5138], ["Si", 0.6667, 0.5, 0.5138], ["Si", 0.8333, 0.8333, 0.5138], ["Si", 0.6667, 1.0, 0.5138], ["Si", 0.8333, 0.3333, 0.5138], ["Si", 0.0, 0.6667, 0.5138], ["Si", 0.0, 0.1667, 0.5138], ["C", 0.1667, 0.6667, 0.4993], ["C", 0.3333, 0.0, 0.4993], ["C", 0.1667, 0.1667, 0.4993], ["C", 0.3333, 0.5, 0.4993], ["C", 0.5, 0.8333, 0.4993], ["C", 0.5, 0.3333, 0.4993], ["C", 0.6667, 0.6667, 0.4993], ["C", 0.8333, 0.0, 0.4993], ["C", 0.6667, 0.1667, 0.4993], ["C", 0.8333, 0.5, 0.4993], ["C", 0.0, 0.8333, 0.4993], ["C", 0.0, 0.3333, 0.4993], ["Si", 0.1667, 0.6667, 0.456], ["Si", 0.3333, 0.0, 0.456], ["Si", 0.1667, 0.1667, 0.456], ["Si", 0.3333, 0.5, 0.456], ["Si", 0.5, 0.8333, 0.456], ["Si", 0.5, 0.3333, 0.456], ["Si", 0.6667, 0.6667, 0.456], ["Si", 0.8333, 0.0, 0.456], ["Si", 0.6667, 0.1667, 0.456], ["Si", 0.8333, 0.5, 0.456], ["Si", 0.0, 0.8333, 0.456], ["Si", 0.0, 0.3333, 0.456], ["C", 1.0, 0.5, 0.4416], ["C", 0.1667, 0.8333, 0.4416], ["C", 0.0, 0.0, 0.4416], ["C", 0.1667, 0.3333, 0.4416], ["C", 0.3333, 0.6667, 0.4416], ["C", 0.3333, 0.1667, 0.4416], ["C", 0.5, 0.5, 0.4416], ["C", 0.6667, 0.8333, 0.4416], ["C", 0.5, 1.0, 0.4416], ["C", 0.6667, 0.3333, 0.4416], ["C", 0.8333, 0.6667, 0.4416], ["C", 0.8333, 0.1667, 0.4416], ["Si", 1.0, 0.5, 0.3981], ["Si", 0.1667, 0.8333, 0.3981], ["Si", 0.0, 0.0, 0.3981], ["Si", 0.1667, 0.3333, 0.3981], ["Si", 0.3333, 0.6667, 0.3981], ["Si", 0.3333, 0.1667, 0.3981], ["Si", 0.5, 0.5, 0.3981], ["Si", 0.6667, 0.8333, 0.3981], ["Si", 0.5, 1.0, 0.3981], ["Si", 0.6667, 0.3333, 0.3981], ["Si", 0.8333, 0.6667, 0.3981], ["Si", 0.8333, 0.1667, 0.3981], ["C", 0.1667, 0.6667, 0.3836], ["C", 0.3333, 0.0, 0.3836], ["C", 0.1667, 0.1667, 0.3836], ["C", 0.3333, 0.5, 0.3836], ["C", 0.5, 0.8333, 0.3836], ["C", 0.5, 0.3333, 0.3836], ["C", 0.6667, 0.6667, 0.3836], ["C", 0.8333, 0.0, 0.3836], ["C", 0.6667, 0.1667, 0.3836], ["C", 0.8333, 0.5, 0.3836], ["C", 0.0, 0.8333, 0.3836], ["C", 0.0, 0.3333, 0.3836], ["H", 0.1667, 0.6667, 0.3591], ["H", 0.3333, 0.0, 0.3591], ["H", 0.1667, 0.1667, 0.3591], ["H", 0.3333, 0.5, 0.3591], ["H", 0.5, 0.8333, 0.3591], ["H", 0.5, 0.3333, 0.3591], ["H", 0.6667, 0.6667, 0.3591], ["H", 0.8333, 0.0, 0.3591], ["H", 0.6667, 0.1667, 0.3591], ["H", 0.8333, 0.5, 0.3591], ["H", 0.0, 0.8333, 0.3591], ["H", 0.0, 0.3333, 0.3591], ["Si", 0.9969, 0.5065, 0.0002], ["Si", 0.1656, 0.8395, 0.0019], ["Si", 0.0016, 0.0095, 0.9998], ["Si", 0.169, 0.3465, 0.9984], ["Si", 0.3337, 0.6784, 0.0008], ["Si", 0.3305, 0.1691, 0.0001], ["Si", 0.4983, 0.513, 0.9979], ["Si", 0.6712, 0.8464, 0.9976], ["Si", 0.4969, 0.0062, 0.9999], ["Si", 0.66, 0.3388, 0.9993], ["Si", 0.8288, 0.6742, 0.0003], ["Si", 0.8289, 0.173, 0.002], ["C", 0.1639, 0.6715, 0.015], ["C", 0.3311, 0.0048, 0.0155], ["C", 0.1673, 0.176, 0.0135], ["C", 0.3337, 0.5096, 0.0143], ["C", 0.5029, 0.8421, 0.0139], ["C", 0.4961, 0.3412, 0.0132], ["C", 0.6646, 0.6752, 0.0136], ["C", 0.8347, 0.0082, 0.0147], ["C", 0.6627, 0.1739, 0.0147], ["C", 0.8289, 0.5053, 0.0139], ["C", 0.9977, 0.8394, 0.0142], ["C", 0.9993, 0.3402, 0.0138], ["Si", 0.1662, 0.6671, 0.0582], ["Si", 0.3331, 0.0008, 0.0583], ["Si", 0.1668, 0.1686, 0.0574], ["Si", 0.3338, 0.5014, 0.0576], ["Si", 0.5011, 0.8348, 0.0574], ["Si", 0.4994, 0.3351, 0.0572], ["Si", 0.6658, 0.668, 0.0573], ["Si", 0.8333, 0.0009, 0.0578], ["Si", 0.6656, 0.1679, 0.058], ["Si", 0.8323, 0.5006, 0.0577], ["Si", 0.9993, 0.8344, 0.0579], ["Si", 0.0004, 0.3346, 0.0577], ["C", 0.1667, 0.5, 0.0722], ["C", 0.3333, 0.8333, 0.0722], ["C", 0.1667, 1.0, 0.0722], ["C", 0.3333, 0.3333, 0.0722], ["C", 0.5, 0.6667, 0.0722], ["C", 0.5, 0.1667, 0.0722], ["C", 0.6667, 0.5, 0.0722], ["C", 0.8333, 0.8333, 0.0722], ["C", 0.6667, 1.0, 0.0722], ["C", 0.8333, 0.3333, 0.0722], ["C", 0.0, 0.6667, 0.0722], ["C", 0.0, 0.1667, 0.0722], ["Si", 0.1667, 0.5, 0.1157], ["Si", 0.3333, 0.8333, 0.1157], ["Si", 0.1667, 1.0, 0.1157], ["Si", 0.3333, 0.3333, 0.1157], ["Si", 0.5, 0.6667, 0.1157], ["Si", 0.5, 0.1667, 0.1157], ["Si", 0.6667, 0.5, 0.1157], ["Si", 0.8333, 0.8333, 0.1157], ["Si", 0.6667, 1.0, 0.1157], ["Si", 0.8333, 0.3333, 0.1157], ["Si", 0.0, 0.6667, 0.1157], ["Si", 0.0, 0.1667, 0.1157], ["C", 0.1667, 0.6667, 0.1302], ["C", 0.3333, 0.0, 0.1302], ["C", 0.1667, 0.1667, 0.1302], ["C", 0.3333, 0.5, 0.1302], ["C", 0.5, 0.8333, 0.1302], ["C", 0.5, 0.3333, 0.1302], ["C", 0.6667, 0.6667, 0.1302], ["C", 0.8333, 0.0, 0.1302], ["C", 0.6667, 0.1667, 0.1302], ["C", 0.8333, 0.5, 0.1302], ["C", 0.0, 0.8333, 0.1302], ["C", 0.0, 0.3333, 0.1302], ["Si", 0.1667, 0.6667, 0.1735], ["Si", 0.3333, 0.0, 0.1735], ["Si", 0.1667, 0.1667, 0.1735], ["Si", 0.3333, 0.5, 0.1735], ["Si", 0.5, 0.8333, 0.1735], ["Si", 0.5, 0.3333, 0.1735], ["Si", 0.6667, 0.6667, 0.1735], ["Si", 0.8333, 0.0, 0.1735], ["Si", 0.6667, 0.1667, 0.1735], ["Si", 0.8333, 0.5, 0.1735], ["Si", 0.0, 0.8333, 0.1735], ["Si", 0.0, 0.3333, 0.1735], ["C", 1.0, 0.5, 0.1878], ["C", 0.1667, 0.8333, 0.1878], ["C", 0.0, 0.0, 0.1878], ["C", 0.1667, 0.3333, 0.1878], ["C", 0.3333, 0.6667, 0.1878], ["C", 0.3333, 0.1667, 0.1878], ["C", 0.5, 0.5, 0.1878], ["C", 0.6667, 0.8333, 0.1878], ["C", 0.5, 1.0, 0.1878], ["C", 0.6667, 0.3333, 0.1878], ["C", 0.8333, 0.6667, 0.1878], ["C", 0.8333, 0.1667, 0.1878], ["Si", 1.0, 0.5, 0.2313], ["Si", 0.1667, 0.8333, 0.2313], ["Si", 0.0, 0.0, 0.2313], ["Si", 0.1667, 0.3333, 0.2313], ["Si", 0.3333, 0.6667, 0.2313], ["Si", 0.3333, 0.1667, 0.2313], ["Si", 0.5, 0.5, 0.2313], ["Si", 0.6667, 0.8333, 0.2313], ["Si", 0.5, 1.0, 0.2313], ["Si", 0.6667, 0.3333, 0.2313], ["Si", 0.8333, 0.6667, 0.2313], ["Si", 0.8333, 0.1667, 0.2313], ["C", 0.1667, 0.6667, 0.2458], ["C", 0.3333, 0.0, 0.2458], ["C", 0.1667, 0.1667, 0.2458], ["C", 0.3333, 0.5, 0.2458], ["C", 0.5, 0.8333, 0.2458], ["C", 0.5, 0.3333, 0.2458], ["C", 0.6667, 0.6667, 0.2458], ["C", 0.8333, 0.0, 0.2458], ["C", 0.6667, 0.1667, 0.2458], ["C", 0.8333, 0.5, 0.2458], ["C", 0.0, 0.8333, 0.2458], ["C", 0.0, 0.3333, 0.2458], ["H", 0.1667, 0.6667, 0.2704], ["H", 0.3333, 0.0, 0.2704], ["H", 0.1667, 0.1667, 0.2704], ["H", 0.3333, 0.5, 0.2704], ["H", 0.5, 0.8333, 0.2704], ["H", 0.5, 0.3333, 0.2704], ["H", 0.6667, 0.6667, 0.2704], ["H", 0.8333, 0.0, 0.2704], ["H", 0.6667, 0.1667, 0.2704], ["H", 0.8333, 0.5, 0.2704], ["H", 0.0, 0.8333, 0.2704], ["H", 0.0, 0.3333, 0.2704], ["Si", 0.3076, 0.5329, 0.82], ["Hf", 0.6754, 0.7133, 0.9295], ["O", 0.4619, 0.6259, 0.7104], ["O", 0.1625, 0.8371, 0.9638], ["N", 0.6984, 0.8667, 0.9585], ["N", 0.4136, 0.717, 0.7658], ["O", 0.0213, 0.6303, 0.7855], ["O", 0.3401, 0.6345, 0.6665], ["O", 0.0076, 0.02, 0.962], ["O", 0.5074, 0.2824, 0.7757], ["N", 0.9568, 0.297, 0.8469], ["Hf", 0.7901, 0.5441, 0.8728], ["O", 0.1377, 0.9294, 0.838], ["Hf", 0.5211, 0.8798, 0.7961], ["N", 0.1428, 0.8082, 0.9038], ["N", 0.9944, 0.6074, 0.855], ["Hf", 0.9844, 0.9261, 0.8786], ["O", 0.5439, 0.1763, 0.7256], ["O", 0.2222, 0.0764, 0.7784], ["O", 0.5688, 0.0687, 0.7769], ["N", 0.4975, 0.5271, 0.9572], ["O", 0.9311, 0.9954, 0.8401], ["Hf", 0.4713, 0.4998, 0.8715], ["O", 0.7148, 0.3758, 0.8405], ["O", 0.002, 0.1447, 0.7893], ["O", 0.6407, 0.975, 0.8385], ["N", 0.0876, 0.7278, 0.7297], ["Hf", 0.7061, 0.3059, 0.7572], ["O", 0.0115, 0.1327, 0.7235], ["O", 0.1714, 0.5549, 0.8977], ["Hf", 0.0479, 0.9869, 0.8019], ["O", 0.4826, 0.0083, 0.9631], ["O", 0.3642, 0.4471, 0.7969], ["O", 0.8825, 0.5015, 0.9105], ["O", 0.7979, 0.9145, 0.9001], ["O", 0.8277, 0.1435, 0.6677], ["O", 0.8841, 0.796, 0.7879], ["N", 0.4997, 0.6739, 0.8996], ["O", 0.9844, 0.5111, 0.9624], ["Si", 0.7464, 0.7883, 0.7674], ["Hf", 0.4973, 0.8337, 0.8714], ["O", 0.8233, 0.6359, 0.6678], ["N", 0.2907, 0.7811, 0.8541], ["Si", 0.8206, 0.4929, 0.6843], ["O", 0.1862, 0.8381, 0.6697], ["Hf", 0.8951, 0.6543, 0.7501], ["O", 0.7699, 0.4801, 0.7868], ["O", 0.6673, 0.8318, 0.6673], ["O", 0.335, 0.1725, 0.6655], ["O", 0.4546, 0.6859, 0.8295], ["Hf", 0.3895, 0.0737, 0.7596], ["Hf", 0.9909, 0.6817, 0.9365], ["O", 0.7159, 0.9083, 0.7832], ["Hf", 0.6771, 0.1663, 0.6936], ["Hf", 0.451, 0.3325, 0.9336], ["O", 0.8599, 0.727, 0.9021], ["Hf", 0.5819, 0.4476, 0.8078], ["N", 0.5906, 0.4347, 0.8979], ["O", 0.1674, 0.5347, 0.8067], ["N", 0.818, 0.8027, 0.7321], ["O", 0.6652, 0.601, 0.8447], ["Hf", 0.9973, 0.2678, 0.7528], ["O", 0.1825, 0.3737, 0.9612], ["O", 0.975, 0.5071, 0.6693], ["Hf", 0.7957, 0.3128, 0.9319], ["O", 0.6148, 0.6151, 0.7724], ["Si", 0.1462, 0.684, 0.8779], ["O", 0.6653, 0.9716, 0.7157], ["Si", 0.281, 0.9078, 0.8325], ["O", 0.6734, 0.2155, 0.8973], ["N", 0.013, 0.0089, 0.67], ["O", 0.3319, 0.1573, 0.9622], ["O", 0.5122, 0.9912, 0.667], ["O", 0.4603, 0.9292, 0.9044], ["Hf", 0.0899, 0.3198, 0.8819], ["O", 0.4472, 0.3286, 0.8426], ["O", 0.354, 0.8629, 0.7203], ["O", 0.3286, 0.6884, 0.9633], ["O", 0.9423, 0.2575, 0.9153], ["O", 0.3113, 0.3768, 0.9066], ["Hf", 0.8474, 0.1221, 0.8221], ["O", 0.6481, 0.3358, 0.9607], ["Hf", 0.8421, 0.9524, 0.7], ["Si", 0.3608, 0.4884, 0.6849], ["O", 0.3204, 0.3711, 0.7154], ["O", 0.3028, 0.8757, 0.7946], ["O", 0.2383, 0.02, 0.719], ["O", 0.8152, 0.172, 0.9641], ["O", 0.2034, 0.351, 0.6672], ["Hf", 0.941, 0.4686, 0.8192], ["O", 0.858, 0.2808, 0.7873], ["O", 0.4902, 0.4918, 0.6647], ["O", 0.1671, 0.4702, 0.7476], ["O", 0.8274, 0.681, 0.9617], ["N", 0.7911, 0.477, 0.7231], ["Hf", 0.5278, 0.2198, 0.8691], ["O", 0.067, 0.1168, 0.8961], ["N", 0.6898, 0.334, 0.6676], ["O", 0.2666, 0.4396, 0.8518], ["Hf", 0.3168, 0.5476, 0.9333], ["Hf", 0.4921, 0.82, 0.6961], ["Hf", 0.199, 0.6728, 0.7629], ["O", 0.4283, 0.0582, 0.8393], ["Hf", 0.3335, 0.9682, 0.9305], ["O", 0.3804, 0.1449, 0.9045], ["Si", 0.2052, 0.8586, 0.7067], ["Hf", 0.1896, 0.1586, 0.6954], ["O", 0.8306, 0.249, 0.7287], ["Hf", 0.3992, 0.5308, 0.7531], ["Hf", 0.8793, 0.0543, 0.9355]]}, "structure_after_r2scan": {"lattice_angstrom": [[9.228, 5.328, 0.0], [-9.228, 5.328, 0.0], [0.0, 0.0, 43.536]], "sites_fractional": [["Si", 0.9963, 0.497, 0.6314], ["Si", 0.1708, 0.8309, 0.6316], ["Si", 0.0039, 0.9973, 0.6309], ["Si", 0.1719, 0.332, 0.6288], ["Si", 0.333, 0.6562, 0.6283], ["Si", 0.3367, 0.1655, 0.6286], ["Si", 0.5022, 0.4947, 0.6275], ["Si", 0.6693, 0.8286, 0.6292], ["Si", 0.5022, 0.9952, 0.6287], ["Si", 0.6701, 0.3288, 0.6287], ["Si", 0.8333, 0.6586, 0.6302], ["Si", 0.8354, 0.1589, 0.6301], ["C", 0.1672, 0.6625, 0.6169], ["C", 0.3351, 0.9962, 0.6157], ["C", 0.1682, 0.1643, 0.6148], ["C", 0.3352, 0.4953, 0.6132], ["C", 0.4999, 0.8271, 0.6154], ["C", 0.5035, 0.3298, 0.6143], ["C", 0.6695, 0.6633, 0.6152], ["C", 0.8358, 0.9949, 0.6151], ["C", 0.6686, 0.1608, 0.6148], ["C", 0.8347, 0.4967, 0.614], ["C", 0.0024, 0.8285, 0.617], ["C", 0.0018, 0.3313, 0.6172], ["Si", 0.1661, 0.6659, 0.5724], ["Si", 0.3333, 0.9991, 0.5719], ["Si", 0.1665, 0.1663, 0.5717], ["Si", 0.3333, 0.499, 0.5708], ["Si", 0.5, 0.8323, 0.5716], ["Si", 0.5007, 0.3327, 0.5713], ["Si", 0.6677, 0.6663, 0.5717], ["Si", 0.8339, 0.9991, 0.5719], ["Si", 0.6669, 0.1656, 0.5716], ["Si", 0.8337, 0.4996, 0.5715], ["Si", 0.0004, 0.8323, 0.5726], ["Si", 0.0, 0.3331, 0.5724], ["C", 0.1667, 0.5, 0.5573], ["C", 0.3333, 0.8333, 0.5573], ["C", 0.1667, 1.0, 0.5573], ["C", 0.3333, 0.3333, 0.5573], ["C", 0.5, 0.6667, 0.5573], ["C", 0.5, 0.1667, 0.5573], ["C", 0.6667, 0.5, 0.5573], ["C", 0.8333, 0.8333, 0.5573], ["C", 0.6667, 1.0, 0.5573], ["C", 0.8333, 0.3333, 0.5573], ["C", 0.0, 0.6667, 0.5573], ["C", 0.0, 0.1667, 0.5573], ["Si", 0.1667, 0.5, 0.5138], ["Si", 0.3333, 0.8333, 0.5138], ["Si", 0.1667, 1.0, 0.5138], ["Si", 0.3333, 0.3333, 0.5138], ["Si", 0.5, 0.6667, 0.5138], ["Si", 0.5, 0.1667, 0.5138], ["Si", 0.6667, 0.5, 0.5138], ["Si", 0.8333, 0.8333, 0.5138], ["Si", 0.6667, 1.0, 0.5138], ["Si", 0.8333, 0.3333, 0.5138], ["Si", 0.0, 0.6667, 0.5138], ["Si", 0.0, 0.1667, 0.5138], ["C", 0.1667, 0.6667, 0.4993], ["C", 0.3333, 0.0, 0.4993], ["C", 0.1667, 0.1667, 0.4993], ["C", 0.3333, 0.5, 0.4993], ["C", 0.5, 0.8333, 0.4993], ["C", 0.5, 0.3333, 0.4993], ["C", 0.6667, 0.6667, 0.4993], ["C", 0.8333, 0.0, 0.4993], ["C", 0.6667, 0.1667, 0.4993], ["C", 0.8333, 0.5, 0.4993], ["C", 0.0, 0.8333, 0.4993], ["C", 0.0, 0.3333, 0.4993], ["Si", 0.1667, 0.6667, 0.456], ["Si", 0.3333, 0.0, 0.456], ["Si", 0.1667, 0.1667, 0.456], ["Si", 0.3333, 0.5, 0.456], ["Si", 0.5, 0.8333, 0.456], ["Si", 0.5, 0.3333, 0.456], ["Si", 0.6667, 0.6667, 0.456], ["Si", 0.8333, 0.0, 0.456], ["Si", 0.6667, 0.1667, 0.456], ["Si", 0.8333, 0.5, 0.456], ["Si", 0.0, 0.8333, 0.456], ["Si", 0.0, 0.3333, 0.456], ["C", 1.0, 0.5, 0.4416], ["C", 0.1667, 0.8333, 0.4416], ["C", 0.0, 0.0, 0.4416], ["C", 0.1667, 0.3333, 0.4416], ["C", 0.3333, 0.6667, 0.4416], ["C", 0.3333, 0.1667, 0.4416], ["C", 0.5, 0.5, 0.4416], ["C", 0.6667, 0.8333, 0.4416], ["C", 0.5, 1.0, 0.4416], ["C", 0.6667, 0.3333, 0.4416], ["C", 0.8333, 0.6667, 0.4416], ["C", 0.8333, 0.1667, 0.4416], ["Si", 1.0, 0.5, 0.3981], ["Si", 0.1667, 0.8333, 0.3981], ["Si", 0.0, 0.0, 0.3981], ["Si", 0.1667, 0.3333, 0.3981], ["Si", 0.3333, 0.6667, 0.3981], ["Si", 0.3333, 0.1667, 0.3981], ["Si", 0.5, 0.5, 0.3981], ["Si", 0.6667, 0.8333, 0.3981], ["Si", 0.5, 1.0, 0.3981], ["Si", 0.6667, 0.3333, 0.3981], ["Si", 0.8333, 0.6667, 0.3981], ["Si", 0.8333, 0.1667, 0.3981], ["C", 0.1667, 0.6667, 0.3836], ["C", 0.3333, 0.0, 0.3836], ["C", 0.1667, 0.1667, 0.3836], ["C", 0.3333, 0.5, 0.3836], ["C", 0.5, 0.8333, 0.3836], ["C", 0.5, 0.3333, 0.3836], ["C", 0.6667, 0.6667, 0.3836], ["C", 0.8333, 0.0, 0.3836], ["C", 0.6667, 0.1667, 0.3836], ["C", 0.8333, 0.5, 0.3836], ["C", 0.0, 0.8333, 0.3836], ["C", 0.0, 0.3333, 0.3836], ["H", 0.1667, 0.6667, 0.3591], ["H", 0.3333, 0.0, 0.3591], ["H", 0.1667, 0.1667, 0.3591], ["H", 0.3333, 0.5, 0.3591], ["H", 0.5, 0.8333, 0.3591], ["H", 0.5, 0.3333, 0.3591], ["H", 0.6667, 0.6667, 0.3591], ["H", 0.8333, 0.0, 0.3591], ["H", 0.6667, 0.1667, 0.3591], ["H", 0.8333, 0.5, 0.3591], ["H", 0.0, 0.8333, 0.3591], ["H", 0.0, 0.3333, 0.3591], ["Si", 0.9967, 0.5029, 0.0005], ["Si", 0.1647, 0.8361, 0.0018], ["Si", 0.0015, 0.0068, 0.0001], ["Si", 0.1685, 0.3425, 0.9988], ["Si", 0.3326, 0.6746, 0.0007], ["Si", 0.3297, 0.1653, 0.0002], ["Si", 0.498, 0.5091, 0.9978], ["Si", 0.6709, 0.8429, 0.9977], ["Si", 0.4962, 0.0027, 0.9999], ["Si", 0.6602, 0.3354, 0.9994], ["Si", 0.8289, 0.6707, 0.0005], ["Si", 0.8286, 0.1695, 0.0021], ["C", 0.1637, 0.6688, 0.015], ["C", 0.3305, 0.0014, 0.0154], ["C", 0.1672, 0.173, 0.0138], ["C", 0.3333, 0.5068, 0.0143], ["C", 0.502, 0.8388, 0.0138], ["C", 0.4959, 0.3379, 0.013], ["C", 0.6646, 0.6719, 0.0136], ["C", 0.8344, 0.0054, 0.0148], ["C", 0.6625, 0.1706, 0.0146], ["C", 0.8289, 0.5024, 0.014], ["C", 0.9974, 0.8368, 0.0143], ["C", 0.9988, 0.3369, 0.014], ["Si", 0.1661, 0.6667, 0.0581], ["Si", 0.3329, 0.0001, 0.0582], ["Si", 0.1668, 0.1681, 0.0574], ["Si", 0.3338, 0.501, 0.0575], ["Si", 0.501, 0.8342, 0.0573], ["Si", 0.4992, 0.3345, 0.0572], ["Si", 0.6657, 0.6674, 0.0573], ["Si", 0.8333, 0.0004, 0.0578], ["Si", 0.6655, 0.1672, 0.0579], ["Si", 0.8321, 0.5, 0.0576], ["Si", 0.9993, 0.8339, 0.0579], ["Si", 0.0003, 0.334, 0.0577], ["C", 0.1667, 0.5, 0.0722], ["C", 0.3333, 0.8333, 0.0722], ["C", 0.1667, 1.0, 0.0722], ["C", 0.3333, 0.3333, 0.0722], ["C", 0.5, 0.6667, 0.0722], ["C", 0.5, 0.1667, 0.0722], ["C", 0.6667, 0.5, 0.0722], ["C", 0.8333, 0.8333, 0.0722], ["C", 0.6667, 1.0, 0.0722], ["C", 0.8333, 0.3333, 0.0722], ["C", 0.0, 0.6667, 0.0722], ["C", 0.0, 0.1667, 0.0722], ["Si", 0.1667, 0.5, 0.1157], ["Si", 0.3333, 0.8333, 0.1157], ["Si", 0.1667, 1.0, 0.1157], ["Si", 0.3333, 0.3333, 0.1157], ["Si", 0.5, 0.6667, 0.1157], ["Si", 0.5, 0.1667, 0.1157], ["Si", 0.6667, 0.5, 0.1157], ["Si", 0.8333, 0.8333, 0.1157], ["Si", 0.6667, 1.0, 0.1157], ["Si", 0.8333, 0.3333, 0.1157], ["Si", 0.0, 0.6667, 0.1157], ["Si", 0.0, 0.1667, 0.1157], ["C", 0.1667, 0.6667, 0.1302], ["C", 0.3333, 0.0, 0.1302], ["C", 0.1667, 0.1667, 0.1302], ["C", 0.3333, 0.5, 0.1302], ["C", 0.5, 0.8333, 0.1302], ["C", 0.5, 0.3333, 0.1302], ["C", 0.6667, 0.6667, 0.1302], ["C", 0.8333, 0.0, 0.1302], ["C", 0.6667, 0.1667, 0.1302], ["C", 0.8333, 0.5, 0.1302], ["C", 0.0, 0.8333, 0.1302], ["C", 0.0, 0.3333, 0.1302], ["Si", 0.1667, 0.6667, 0.1735], ["Si", 0.3333, 0.0, 0.1735], ["Si", 0.1667, 0.1667, 0.1735], ["Si", 0.3333, 0.5, 0.1735], ["Si", 0.5, 0.8333, 0.1735], ["Si", 0.5, 0.3333, 0.1735], ["Si", 0.6667, 0.6667, 0.1735], ["Si", 0.8333, 0.0, 0.1735], ["Si", 0.6667, 0.1667, 0.1735], ["Si", 0.8333, 0.5, 0.1735], ["Si", 0.0, 0.8333, 0.1735], ["Si", 0.0, 0.3333, 0.1735], ["C", 1.0, 0.5, 0.1878], ["C", 0.1667, 0.8333, 0.1878], ["C", 0.0, 0.0, 0.1878], ["C", 0.1667, 0.3333, 0.1878], ["C", 0.3333, 0.6667, 0.1878], ["C", 0.3333, 0.1667, 0.1878], ["C", 0.5, 0.5, 0.1878], ["C", 0.6667, 0.8333, 0.1878], ["C", 0.5, 1.0, 0.1878], ["C", 0.6667, 0.3333, 0.1878], ["C", 0.8333, 0.6667, 0.1878], ["C", 0.8333, 0.1667, 0.1878], ["Si", 1.0, 0.5, 0.2313], ["Si", 0.1667, 0.8333, 0.2313], ["Si", 0.0, 0.0, 0.2313], ["Si", 0.1667, 0.3333, 0.2313], ["Si", 0.3333, 0.6667, 0.2313], ["Si", 0.3333, 0.1667, 0.2313], ["Si", 0.5, 0.5, 0.2313], ["Si", 0.6667, 0.8333, 0.2313], ["Si", 0.5, 1.0, 0.2313], ["Si", 0.6667, 0.3333, 0.2313], ["Si", 0.8333, 0.6667, 0.2313], ["Si", 0.8333, 0.1667, 0.2313], ["C", 0.1667, 0.6667, 0.2458], ["C", 0.3333, 0.0, 0.2458], ["C", 0.1667, 0.1667, 0.2458], ["C", 0.3333, 0.5, 0.2458], ["C", 0.5, 0.8333, 0.2458], ["C", 0.5, 0.3333, 0.2458], ["C", 0.6667, 0.6667, 0.2458], ["C", 0.8333, 0.0, 0.2458], ["C", 0.6667, 0.1667, 0.2458], ["C", 0.8333, 0.5, 0.2458], ["C", 0.0, 0.8333, 0.2458], ["C", 0.0, 0.3333, 0.2458], ["H", 0.1667, 0.6667, 0.2704], ["H", 0.3333, 0.0, 0.2704], ["H", 0.1667, 0.1667, 0.2704], ["H", 0.3333, 0.5, 0.2704], ["H", 0.5, 0.8333, 0.2704], ["H", 0.5, 0.3333, 0.2704], ["H", 0.6667, 0.6667, 0.2704], ["H", 0.8333, 0.0, 0.2704], ["H", 0.6667, 0.1667, 0.2704], ["H", 0.8333, 0.5, 0.2704], ["H", 0.0, 0.8333, 0.2704], ["H", 0.0, 0.3333, 0.2704], ["Si", 0.3048, 0.5195, 0.8201], ["Hf", 0.6766, 0.7065, 0.9298], ["O", 0.4565, 0.6202, 0.7106], ["O", 0.1595, 0.8307, 0.9638], ["N", 0.7006, 0.8614, 0.9586], ["N", 0.4098, 0.7031, 0.7666], ["O", 0.0194, 0.6181, 0.7849], ["O", 0.3403, 0.6333, 0.6664], ["O", 0.0089, 0.0176, 0.9624], ["O", 0.5049, 0.269, 0.7759], ["N", 0.9544, 0.2847, 0.8471], ["Hf", 0.7887, 0.5335, 0.8728], ["O", 0.1348, 0.916, 0.8382], ["Hf", 0.5172, 0.8661, 0.7967], ["N", 0.141, 0.797, 0.9037], ["N", 0.9926, 0.5931, 0.8551], ["Hf", 0.9849, 0.9182, 0.8789], ["O", 0.5429, 0.167, 0.7257], ["O", 0.2197, 0.0585, 0.7788], ["O", 0.565, 0.0548, 0.777], ["N", 0.4974, 0.5211, 0.9571], ["O", 0.9296, 0.9844, 0.8405], ["Hf", 0.4698, 0.4899, 0.8714], ["O", 0.7128, 0.3654, 0.8403], ["O", 1.0, 0.1318, 0.7893], ["O", 0.6392, 0.9632, 0.8389], ["N", 0.0853, 0.7174, 0.7293], ["Hf", 0.7042, 0.2942, 0.7576], ["O", 0.0106, 0.1229, 0.7238], ["O", 0.1706, 0.5442, 0.8976], ["Hf", 0.0458, 0.9752, 0.8022], ["O", 0.4825, 0.0037, 0.9631], ["O", 0.3647, 0.4367, 0.797], ["O", 0.8799, 0.4922, 0.9107], ["O", 0.7995, 0.9064, 0.9007], ["O", 0.8275, 0.1415, 0.6675], ["O", 0.8832, 0.7857, 0.7878], ["N", 0.4995, 0.6635, 0.8999], ["O", 0.9844, 0.505, 0.9626], ["Si", 0.7449, 0.7778, 0.7674], ["Hf", 0.4959, 0.8226, 0.8718], ["O", 0.8232, 0.6327, 0.668], ["N", 0.2893, 0.7698, 0.8542], ["Si", 0.8206, 0.4889, 0.6841], ["O", 0.1867, 0.8334, 0.6697], ["Hf", 0.8934, 0.6441, 0.75], ["O", 0.7676, 0.4679, 0.7864], ["O", 0.6665, 0.8275, 0.6672], ["O", 0.3337, 0.1688, 0.6656], ["O", 0.4507, 0.6723, 0.8304], ["Hf", 0.3883, 0.0607, 0.7594], ["Hf", 0.9889, 0.6723, 0.9366], ["O", 0.7119, 0.8952, 0.7835], ["Hf", 0.6781, 0.1641, 0.6933], ["Hf", 0.4493, 0.3238, 0.9338], ["O", 0.8581, 0.717, 0.9019], ["Hf", 0.5801, 0.4342, 0.808], ["N", 0.5895, 0.4219, 0.8977], ["O", 0.1647, 0.5215, 0.807], ["N", 0.8159, 0.7931, 0.7321], ["O", 0.6624, 0.5888, 0.8448], ["Hf", 0.9942, 0.2555, 0.7533], ["O", 0.1828, 0.3665, 0.9615], ["O", 0.9747, 0.5036, 0.669], ["Hf", 0.794, 0.3043, 0.932], ["O", 0.6145, 0.6047, 0.7722], ["Si", 0.1449, 0.6728, 0.8779], ["O", 0.6661, 0.965, 0.7156], ["Si", 0.2784, 0.8953, 0.8325], ["O", 0.6728, 0.2052, 0.8974], ["N", 0.0118, 0.0057, 0.67], ["O", 0.3304, 0.1511, 0.9624], ["O", 0.512, 0.9879, 0.6672], ["O", 0.4563, 0.9166, 0.9045], ["Hf", 0.089, 0.3104, 0.8821], ["O", 0.4449, 0.3162, 0.8428], ["O", 0.3522, 0.8565, 0.7208], ["O", 0.327, 0.6816, 0.9631], ["O", 0.941, 0.2503, 0.9152], ["O", 0.3121, 0.3686, 0.907], ["Hf", 0.8449, 0.1095, 0.8223], ["O", 0.6489, 0.3307, 0.9609], ["Hf", 0.8404, 0.9439, 0.7003], ["Si", 0.3602, 0.4841, 0.685], ["O", 0.3215, 0.3645, 0.7151], ["O", 0.2994, 0.8606, 0.7948], ["O", 0.2341, 0.011, 0.7188], ["O", 0.8155, 0.1658, 0.9643], ["O", 0.2028, 0.3491, 0.6673], ["Hf", 0.9403, 0.4564, 0.8192], ["O", 0.8538, 0.266, 0.7877], ["O", 0.4902, 0.4899, 0.6648], ["O", 0.1649, 0.4565, 0.7482], ["O", 0.8274, 0.6744, 0.9619], ["N", 0.7903, 0.4665, 0.7229], ["Hf", 0.5257, 0.2082, 0.8693], ["O", 0.0677, 0.1084, 0.8965], ["N", 0.6891, 0.3307, 0.6676], ["O", 0.2638, 0.4247, 0.8516], ["Hf", 0.3164, 0.5393, 0.9337], ["Hf", 0.4918, 0.8162, 0.6961], ["Hf", 0.1962, 0.6605, 0.7624], ["O", 0.4254, 0.0464, 0.8392], ["Hf", 0.3318, 0.9585, 0.9308], ["O", 0.38, 0.1349, 0.9047], ["Si", 0.2026, 0.8504, 0.7067], ["Hf", 0.1889, 0.1523, 0.6954], ["O", 0.8295, 0.2397, 0.7289], ["Hf", 0.3992, 0.5201, 0.7532], ["Hf", 0.8803, 0.049, 0.9357]]}, "definitions": "The barrier for holes is the channel's valence edge less the insulator's, and that for electrons is the insulator's conduction edge less the channel's. By our own rule, the glass's valence edge passes over one filled level for every 20 anions, which in oxides usually puts it 0.2 to 0.7 eV under the highest, and with nitrogen can put it further. Its conduction edge passes over up to as many empty levels that are spread over fewer than ten atoms.", "run_times": ["r²SCAN and HSE06 on the channel's crystal (8 atoms): 8 s on 16 vCPUs (Intel Xeon).", "melt, quench and vibrations of the glass with PET-MAD, 6 runs (99 atoms): 924 to 2,653 s each on 4 vCPUs (AMD EPYC, Intel Xeon).", "r²SCAN relaxation of the glass in the DFT code, 6 runs (99 atoms): 152 to 981 s each on 16 vCPUs (AMD EPYC, Intel Xeon).", "levels of the glass in the DFT code, once with HSE06 and twice with dielectric-dependent PBE0, 6 runs (99 atoms): 371 to 793 s each on 16 vCPUs (AMD EPYC, Intel Xeon).", "melt and quench of the insulator on the channel with PET-MAD, 10 runs (278 atoms): 1,328 to 3,536 s each on 16 vCPUs (AMD EPYC).", "r²SCAN relaxation of the stack in the DFT code, 10 runs (374 atoms): 224 to 483 s each on 16 vCPUs (AMD EPYC, Intel Xeon)."]}